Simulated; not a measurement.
{"formula": "CsLa(SO4)2", "space_group": "P-3", "property": "band gap", "method": {"name": "HSE06, without phonons or spin–orbit coupling, but for the values that name the coupling", "program": "dft"}, "structure": {"cell": {"a": 5.404, "c": 8.948}, "sites": [["Cs", "1a", 0, 0, 0], ["La", "1b", 0, 0, 0.5], ["S", "2d", "1/3", "2/3", 0.2729], ["O", "2d", "1/3", "2/3", 0.111], ["O", "6g", 0.1035, 0.388, 0.3326]], "relaxed_in": "r²SCAN", "starting_structure": "a calculated one from the Alexandria database"}, "values": {"band_gap_eV": 7.28, "gap_type": "direct", "valence_top_at": "Γ", "conduction_bottom_at": "Γ", "least_direct_gap_eV": 7.28, "band_gap_with_spin_orbit_eV": 7.2}, "ground_state": {"method": "r²SCAN", "program": "dft", "energy_above_hull_meV_per_atom": 55, "band_gap_eV": 5.36, "magnetic_order": "none"}, "notes_on_the_results": {"notes": ["The gap with spin–orbit coupling is HSE06's, less the 0.08 eV that the coupling takes from the gap in r²SCAN on this structure.", "The remaining notes are on the crystal's structure and ground state.", "The crystal lies 55 meV per atom above another structure of this formula, a measured one (COD 2106082) in space group P2_1/c."], "on_the_method": {"known_error": "In our tests on 19 crystals other than halides to which it gave over 6 eV, HSE06 missed the measured gap, mostly an edge of absorption, by 0.65 eV on average, and was usually too narrow."}}, "run_times": {"this_property": ["HSE06 single point (12 atoms, 24 k-points): 8 s on 16 vCPUs (Intel Xeon).", "r²SCAN+SOC single point with band energies (12 atoms, 48 k-points, with a search for the band edges over many further k-points): 7 s on 16 vCPUs (AMD EPYC).", "Together these used 4.0 vCPU-minutes.", "Of these, the runs added for a study of the band edges with spin–orbit coupling (methods run: r²SCAN+SOC) used 1.9 vCPU-minutes.", "A calculation may also rest on runs that weren't added for it."]}}